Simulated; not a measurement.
{"material": "amorphous Sr₀.₆Hf₀.₄O₁.₄ on SiGe", "family": "amorphous insulators on silicon, germanium and other cubic channels", "design": {"channel": "SiGe", "host": "Sr", "guest": "Hf", "share": 0.4, "nitrogen": 0}, "what": "one periodic stack of amorphous Sr₀.₆Hf₀.₄O₁.₄ and SiGe(001), with two interfaces", "formula": "Hf20Sr30Ge44O86Si44", "method": "A stack is periodic, with two abrupt interfaces on SiGe(001), and has no native oxide, interlayer, hydrogen or fixed charge. The insulator has just enough extra anions to take the electrons of the faces' cut bonds. The channel is an unstrained, ordered cell of eight atoms, and not a random alloy. The insulator was melted and quenched between the faces by the learned potential PET-MAD, with every mass set to 25 u, under restraints that keep the channel whole, its back bonds free of anions, the anions apart and the film unpolarised. Then r²SCAN relaxed it for up to about eight steps at one k-point, with the channel's inner planes held, and lined up the two sides by the potentials at their atoms. The insulator's edges are medians over 6 cells of the glass alone, which PET-MAD quenched and r²SCAN relaxed. They are from PBE0 with 1/ε∞ of exact exchange, in one snapshot of PET-MAD's zero-point and 300 K vibrations. The channel's edges are HSE06's at r²SCAN's lattice, with the valence edge raised as spin–orbit coupling raises r²SCAN's. The code is our DFT code, but for the channel's lattice and spin–orbit shift and the glass's ε∞, which are VASP's.", "check_against_measurements": {"summary": "This method failed its check, against internal photoemission from one group on 12 channels and photoemission from seven groups on silicon. Between channels, a change in the insulator's conduction edge over the channel's valence edge was 0.68 eV off (root mean square), where 0.5 was allowed and predicting no change gives 0.70. A change of insulator was 0.69 eV off for electrons, against 0.64, and 0.87 for holes, against 0.92. Without silica, both were about twice as far off as predicting no change. Against internal photoemission, the conduction edges of insulators other than silica lay 0.5 eV too low on silicon, on average, and 0.5 eV too high on germanium. Barriers for holes were 0.7 eV too high on average, and Al₂O₃'s and HfO₂'s on silicon 0.9 to 2.3 eV too high. Nine of the alloy channels weren't compared, SiGe among them. The channel's gap, which the barrier for electrons subtracts, is unchecked, as are the density, the permittivity and the bonds.", "properties": {}}, "caveats": ["The potential feels no long-range field, and it sets where the ions near the interface end up, and so the interface's dipole. Melting eight pairs again in r²SCAN moved their mean barriers by up to 0.7 eV, and the standard errors leave that out.", "A stack has a gap if r²SCAN gives it over 0.3 eV at its one k-point. The others are averaged in, and the mean is unsound if they are the majority.", "By our own rule, a cell is partly crystallised if its cations' strongest Bragg peak is over half a perfect crystal's. Glassy ones have 0.15 to 0.4 of it, and some lie between.", "The hybrid's gaps of these glasses can miss those of real films by about 2 eV either way. Silica's is 9.9 eV against a measured 8.9 (Afanas'ev and Stesmans, 2000)."], "this_stack": {"electron_barrier_ev": 1.85, "hole_barrier_ev": 2.839, "r2scan_gap_at_one_k_point_ev": 0.938}, "mean_of_all_stacks": {"electron_barrier_ev": 1.91, "hole_barrier_ev": 2.78, "percent_with_a_gap": 100.0}, "partly_crystallised": false, "strongest_bragg_peak_of_the_cations": 0.235, "mean_atom_of_the_channel_faces": {"bonds_to_insulator_anions": 2.0, "bonds_to_insulator_cations": 0.0, "bonds_along_the_face": 0.0, "share_with_under_four_bonds": 0.0}, "largest_force_left_ev_angstrom": 0.046, "quench_ps": 14.1, "structure_from_learned_potential": {"lattice_angstrom": [[11.106, 0.0, 0.0], [0.0, 11.106, 0.0], [0.0, 0.0, 34.096]], "sites_fractional": [["Si", 0.9872, 0.9718, 0.4107], ["Ge", 0.2686, 0.278, 0.4111], ["Si", 0.0234, 0.5225, 0.4073], ["Ge", 0.2324, 0.7321, 0.4104], ["Si", 0.5249, 0.0118, 0.4056], ["Ge", 0.7244, 0.2346, 0.4026], ["Si", 0.4894, 0.4741, 0.4114], ["Ge", 0.7676, 0.7655, 0.4104], ["Si", 0.1268, 0.3817, 0.367], ["Ge", 0.3787, 0.1262, 0.3694], ["Si", 0.1209, 0.8708, 0.3678], ["Ge", 0.3839, 0.6212, 0.3704], ["Si", 0.6121, 0.3752, 0.3644], ["Ge", 0.8862, 0.121, 0.3683], ["Si", 0.627, 0.873, 0.3661], ["Ge", 0.882, 0.6264, 0.3677], ["Si", 0.0061, 0.2512, 0.3272], ["Ge", 0.2466, 0.0016, 0.328], ["Si", 0.002, 0.7502, 0.3256], ["Ge", 0.2521, 0.5049, 0.3264], ["Si", 0.4977, 0.2464, 0.3251], ["Ge", 0.751, 0.0014, 0.3261], ["Si", 0.5025, 0.7474, 0.3272], ["Ge", 0.7472, 0.5022, 0.3273], ["Si", 0.1223, 0.125, 0.285], ["Ge", 0.3778, 0.375, 0.285], ["Si", 0.1223, 0.625, 0.285], ["Ge", 0.3778, 0.875, 0.285], ["Si", 0.6223, 0.125, 0.285], ["Ge", 0.8778, 0.375, 0.285], ["Si", 0.6223, 0.625, 0.285], ["Ge", 0.8778, 0.875, 0.285], ["Si", 0.0027, 0.0, 0.2443], ["Ge", 0.2472, 0.25, 0.2443], ["Si", 0.0027, 0.5, 0.2443], ["Ge", 0.2472, 0.75, 0.2443], ["Si", 0.5027, 0.0, 0.2443], ["Ge", 0.7472, 0.25, 0.2443], ["Si", 0.5027, 0.5, 0.2443], ["Ge", 0.7472, 0.75, 0.2443], ["Si", 0.1223, 0.375, 0.2036], ["Ge", 0.3778, 0.125, 0.2036], ["Si", 0.1223, 0.875, 0.2036], ["Ge", 0.3778, 0.625, 0.2036], ["Si", 0.6223, 0.375, 0.2036], ["Ge", 0.8778, 0.125, 0.2036], ["Si", 0.6223, 0.875, 0.2036], ["Ge", 0.8778, 0.625, 0.2036], ["Si", 0.0027, 0.25, 0.1629], ["Ge", 0.2472, 0.0, 0.1629], ["Si", 0.0027, 0.75, 0.1629], ["Ge", 0.2472, 0.5, 0.1629], ["Si", 0.5027, 0.25, 0.1629], ["Ge", 0.7472, 0.0, 0.1629], ["Si", 0.5027, 0.75, 0.1629], ["Ge", 0.7472, 0.5, 0.1629], ["Si", 0.1223, 0.125, 0.1221], ["Ge", 0.3778, 0.375, 0.1221], ["Si", 0.1223, 0.625, 0.1221], ["Ge", 0.3778, 0.875, 0.1221], ["Si", 0.6223, 0.125, 0.1221], ["Ge", 0.8778, 0.375, 0.1221], ["Si", 0.6223, 0.625, 0.1221], ["Ge", 0.8778, 0.875, 0.1221], ["Si", 0.9991, 0.0077, 0.0815], ["Ge", 0.2504, 0.245, 0.0822], ["Si", 0.0043, 0.5016, 0.0828], ["Ge", 0.2464, 0.7484, 0.0809], ["Si", 0.5085, 0.9991, 0.0823], ["Ge", 0.7473, 0.2492, 0.077], ["Si", 0.5094, 0.4988, 0.08], ["Ge", 0.7487, 0.7452, 0.0802], ["Si", 0.1243, 0.3747, 0.0446], ["Ge", 0.3966, 0.134, 0.043], ["Si", 0.1193, 0.8826, 0.0433], ["Ge", 0.3871, 0.6281, 0.0409], ["Si", 0.6238, 0.3801, 0.0341], ["Ge", 0.8884, 0.13, 0.0347], ["Si", 0.6211, 0.8727, 0.0402], ["Ge", 0.8926, 0.629, 0.0406], ["Si", 0.0015, 0.2841, 0.997], ["Ge", 0.2707, 0.9942, 0.0087], ["Si", 0.9916, 0.778, 0.0009], ["Ge", 0.2714, 0.477, 0.006], ["Si", 0.4804, 0.2702, 0.9941], ["Ge", 0.7699, 0.972, 0.9992], ["Si", 0.4787, 0.7737, 0.9989], ["Ge", 0.7815, 0.4969, 0.9965], ["Hf", 0.7949, 0.8043, 0.826], ["Sr", 0.7684, 0.4892, 0.4822], ["O", 0.3677, 0.8716, 0.9888], ["O", 0.6746, 0.7914, 0.6126], ["O", 0.2408, 0.2914, 0.7523], ["Sr", 0.4939, 0.9933, 0.9355], ["Sr", 0.3657, 0.4957, 0.6225], ["Hf", 0.8517, 0.0115, 0.9091], ["O", 0.2441, 0.9348, 0.5489], ["Hf", 0.5547, 0.9518, 0.8242], ["Hf", 0.1289, 0.091, 0.9216], ["O", 0.8854, 0.3566, 0.8341], ["Sr", 0.912, 0.3392, 0.7483], ["Hf", 0.6606, 0.4327, 0.5803], ["O", 0.1226, 0.618, 0.424], ["O", 0.8267, 0.0835, 0.5342], ["O", 0.776, 0.5557, 0.9484], ["O", 0.039, 0.0178, 0.4524], ["O", 0.7811, 0.1639, 0.8875], ["Sr", 0.0402, 0.5378, 0.8237], ["O", 0.9723, 0.8574, 0.7158], ["O", 0.3217, 0.0841, 0.6892], ["Sr", 0.2332, 0.5114, 0.7285], ["Sr", 0.2668, 0.0112, 0.47], ["Hf", 0.1975, 0.2088, 0.7035], ["O", 0.1415, 0.8649, 0.6317], ["O", 0.213, 0.9181, 0.8163], ["O", 0.871, 0.85, 0.9866], ["Hf", 0.9806, 0.0009, 0.7549], ["O", 0.6247, 0.1125, 0.4201], ["Sr", 0.1901, 0.1821, 0.8134], ["Sr", 0.569, 0.6484, 0.7584], ["O", 0.5135, 0.0389, 0.7738], ["Sr", 0.1547, 0.373, 0.5316], ["Sr", 0.5313, 0.2606, 0.8822], ["O", 0.2784, 0.7866, 0.456], ["O", 0.6407, 0.8141, 0.856], ["O", 0.2555, 0.0656, 0.9629], ["O", 0.7169, 0.5964, 0.5491], ["Hf", 0.5775, 0.7049, 0.6616], ["O", 0.9608, 0.1511, 0.7926], ["Sr", 0.4956, 0.2554, 0.769], ["O", 0.4906, 0.0442, 0.8672], ["O", 0.8527, 0.0869, 0.7246], ["O", 0.3857, 0.3813, 0.4273], ["O", 0.4981, 0.5212, 0.5649], ["Hf", 0.387, 0.4894, 0.8395], ["Hf", 0.8197, 0.1735, 0.8289], ["O", 0.5489, 0.5294, 0.8203], ["O", 0.205, 0.2342, 0.4564], ["Sr", 0.3527, 0.8956, 0.6501], ["O", 0.1797, 0.93, 0.9004], ["Hf", 0.881, 0.2519, 0.5594], ["O", 0.022, 0.2248, 0.686], ["Sr", 0.7021, 0.0029, 0.601], ["O", 0.8281, 0.6256, 0.8403], ["Hf", 0.5713, 0.686, 0.5731], ["O", 0.1735, 0.5159, 0.5834], ["O", 0.0827, 0.2697, 0.9567], ["Sr", 0.3302, 0.9317, 0.746], ["O", 0.8767, 0.8831, 0.4237], ["O", 0.2362, 0.7523, 0.7069], ["O", 0.4704, 0.949, 0.4434], ["O", 0.9456, 0.3422, 0.5145], ["O", 0.1225, 0.7242, 0.8583], ["Sr", 0.8768, 0.6488, 0.7336], ["O", 0.3808, 0.6789, 0.8721], ["O", 0.5132, 0.7375, 0.9549], ["O", 0.5634, 0.5336, 0.4463], ["O", 0.5745, 0.3548, 0.6266], ["Hf", 0.7283, 0.4545, 0.824], ["O", 0.6995, 0.6222, 0.6969], ["O", 0.8422, 0.4014, 0.5948], ["O", 0.7577, 0.2839, 0.4503], ["Hf", 0.4166, 0.9635, 0.5524], ["O", 0.3783, 0.322, 0.8243], ["Sr", 0.8576, 0.3605, 0.9102], ["O", 0.4405, 0.8144, 0.8004], ["Sr", 0.0481, 0.3994, 0.6325], ["O", 0.6765, 0.2696, 0.8122], ["Hf", 0.1963, 0.3871, 0.9188], ["O", 0.7281, 0.7895, 0.7728], ["Sr", 0.5016, 0.7422, 0.4658], ["Sr", 0.4881, 0.1839, 0.6568], ["Hf", 0.07, 0.8994, 0.8525], ["Hf", 0.0869, 0.7784, 0.6786], ["O", 0.9577, 0.8821, 0.8027], ["Hf", 0.638, 0.4436, 0.677], ["Sr", 0.6691, 0.9647, 0.7275], ["O", 0.2016, 0.2246, 0.8901], ["O", 0.4734, 0.0207, 0.6035], ["Sr", 0.9417, 0.6577, 0.9116], ["O", 0.9691, 0.0556, 0.9477], ["O", 0.6714, 0.4295, 0.8811], ["O", 0.7381, 0.0056, 0.8213], ["O", 0.8952, 0.8534, 0.8811], ["O", 0.5187, 0.834, 0.6973], ["O", 0.2416, 0.3537, 0.6699], ["O", 0.3527, 0.4399, 0.8948], ["Sr", 0.9781, 0.2441, 0.4548], ["O", 0.0589, 0.2364, 0.5753], ["O", 0.6585, 0.5668, 0.6248], ["Sr", 0.0533, 0.0152, 0.5866], ["O", 0.0632, 0.4672, 0.8936], ["O", 0.4802, 0.5625, 0.6831], ["O", 0.2116, 0.5228, 0.9606], ["O", 0.9523, 0.4597, 0.4419], ["O", 0.5119, 0.8137, 0.5353], ["O", 0.1424, 0.0579, 0.7449], ["Sr", 0.258, 0.7289, 0.9314], ["Sr", 0.8603, 0.6578, 0.6023], ["O", 0.0023, 0.0672, 0.8706], ["O", 0.7975, 0.3477, 0.6832], ["Sr", 0.601, 0.6336, 0.8987], ["O", 0.682, 0.087, 0.6668], ["O", 0.8738, 0.1314, 0.616], ["O", 0.9671, 0.8138, 0.5599], ["O", 0.0634, 0.7334, 0.9633], ["O", 0.5257, 0.2043, 0.9552], ["O", 0.6949, 0.3073, 0.5404], ["O", 0.3652, 0.3584, 0.9843], ["O", 0.7503, 0.4925, 0.7676], ["O", 0.0358, 0.5126, 0.755], ["O", 0.2766, 0.5867, 0.803], ["Sr", 0.6356, 0.1589, 0.4947], ["Hf", 0.2956, 0.7512, 0.8284], ["O", 0.888, 0.371, 0.984], ["Sr", 0.1641, 0.7319, 0.5695], ["O", 0.5469, 0.3292, 0.7079], ["Sr", 0.8805, 0.8876, 0.5012], ["O", 0.7308, 0.7361, 0.4598], ["O", 0.0047, 0.6317, 0.662], ["Hf", 0.8399, 0.1768, 0.6714], ["O", 0.4397, 0.0871, 0.5149], ["O", 0.4409, 0.7147, 0.6165], ["O", 0.7156, 0.9896, 0.9496]]}, "structure_after_r2scan": {"lattice_angstrom": [[11.106, 0.0, 0.0], [0.0, 11.106, 0.0], [0.0, 0.0, 34.096]], "sites_fractional": [["Si", 0.9824, 0.9734, 0.4086], ["Ge", 0.2652, 0.2785, 0.4099], ["Si", 0.0204, 0.5227, 0.4072], ["Ge", 0.2285, 0.733, 0.4085], ["Si", 0.5217, 0.0112, 0.4042], ["Ge", 0.7219, 0.2337, 0.4014], ["Si", 0.4864, 0.4741, 0.4094], ["Ge", 0.7637, 0.7671, 0.4087], ["Si", 0.1241, 0.3815, 0.3668], ["Ge", 0.3749, 0.1264, 0.3688], ["Si", 0.1177, 0.8706, 0.3668], ["Ge", 0.3807, 0.6225, 0.3696], ["Si", 0.6115, 0.3742, 0.3637], ["Ge", 0.8836, 0.1236, 0.3672], ["Si", 0.623, 0.8716, 0.3651], ["Ge", 0.8788, 0.6262, 0.3675], ["Si", 0.0056, 0.2516, 0.3264], ["Ge", 0.2453, 0.0, 0.3272], ["Si", 0.9996, 0.7488, 0.3251], ["Ge", 0.2505, 0.5033, 0.326], ["Si", 0.4964, 0.2457, 0.3246], ["Ge", 0.7497, 0.0, 0.3257], ["Si", 0.5004, 0.7465, 0.3262], ["Ge", 0.7465, 0.5008, 0.3266], ["Si", 0.1223, 0.125, 0.285], ["Ge", 0.3778, 0.375, 0.285], ["Si", 0.1223, 0.625, 0.285], ["Ge", 0.3778, 0.875, 0.285], ["Si", 0.6223, 0.125, 0.285], ["Ge", 0.8778, 0.375, 0.285], ["Si", 0.6223, 0.625, 0.285], ["Ge", 0.8778, 0.875, 0.285], ["Si", 0.0027, 0.0, 0.2443], ["Ge", 0.2472, 0.25, 0.2443], ["Si", 0.0027, 0.5, 0.2443], ["Ge", 0.2472, 0.75, 0.2443], ["Si", 0.5027, 0.0, 0.2443], ["Ge", 0.7472, 0.25, 0.2443], ["Si", 0.5027, 0.5, 0.2443], ["Ge", 0.7472, 0.75, 0.2443], ["Si", 0.1223, 0.375, 0.2036], ["Ge", 0.3778, 0.125, 0.2036], ["Si", 0.1223, 0.875, 0.2036], ["Ge", 0.3778, 0.625, 0.2036], ["Si", 0.6223, 0.375, 0.2036], ["Ge", 0.8778, 0.125, 0.2036], ["Si", 0.6223, 0.875, 0.2036], ["Ge", 0.8778, 0.625, 0.2036], ["Si", 0.0027, 0.25, 0.1629], ["Ge", 0.2472, 0.0, 0.1629], ["Si", 0.0027, 0.75, 0.1629], ["Ge", 0.2472, 0.5, 0.1629], ["Si", 0.5027, 0.25, 0.1629], ["Ge", 0.7472, 0.0, 0.1629], ["Si", 0.5027, 0.75, 0.1629], ["Ge", 0.7472, 0.5, 0.1629], ["Si", 0.1223, 0.125, 0.1221], ["Ge", 0.3778, 0.375, 0.1221], ["Si", 0.1223, 0.625, 0.1221], ["Ge", 0.3778, 0.875, 0.1221], ["Si", 0.6223, 0.125, 0.1221], ["Ge", 0.8778, 0.375, 0.1221], ["Si", 0.6223, 0.625, 0.1221], ["Ge", 0.8778, 0.875, 0.1221], ["Si", 0.9989, 0.0063, 0.0815], ["Ge", 0.2494, 0.2456, 0.0826], ["Si", 0.0032, 0.5012, 0.0829], ["Ge", 0.2461, 0.7481, 0.0811], ["Si", 0.5064, 0.9994, 0.0823], ["Ge", 0.7473, 0.2485, 0.0774], ["Si", 0.5077, 0.4981, 0.0799], ["Ge", 0.7481, 0.7448, 0.0807], ["Si", 0.121, 0.3724, 0.0446], ["Ge", 0.3911, 0.1316, 0.0426], ["Si", 0.1165, 0.8788, 0.043], ["Ge", 0.3813, 0.6241, 0.0404], ["Si", 0.621, 0.3756, 0.0343], ["Ge", 0.8854, 0.1267, 0.0346], ["Si", 0.6173, 0.8694, 0.0407], ["Ge", 0.8884, 0.626, 0.0404], ["Si", 0.9962, 0.2812, 0.9977], ["Ge", 0.2659, 0.9913, 0.0083], ["Si", 0.9861, 0.7748, 0.0009], ["Ge", 0.2648, 0.474, 0.0052], ["Si", 0.4751, 0.2671, 0.9944], ["Ge", 0.7651, 0.9683, 0.0003], ["Si", 0.4739, 0.7702, 0.9994], ["Ge", 0.7765, 0.4915, 0.9967], ["Hf", 0.7732, 0.7961, 0.8259], ["Sr", 0.7603, 0.4815, 0.4823], ["O", 0.3632, 0.868, 0.9896], ["O", 0.6528, 0.7789, 0.6128], ["O", 0.2224, 0.2777, 0.7509], ["Sr", 0.489, 0.9868, 0.936], ["Sr", 0.3434, 0.4825, 0.622], ["Hf", 0.8414, 0.0061, 0.9095], ["O", 0.2253, 0.9235, 0.5501], ["Hf", 0.5311, 0.943, 0.8242], ["Hf", 0.1194, 0.0806, 0.9209], ["O", 0.8626, 0.3468, 0.8339], ["Sr", 0.8857, 0.3267, 0.7475], ["Hf", 0.6386, 0.4214, 0.5788], ["O", 0.1212, 0.6181, 0.4228], ["O", 0.8053, 0.0749, 0.5329], ["O", 0.765, 0.546, 0.9482], ["O", 0.0349, 0.0198, 0.4501], ["O", 0.765, 0.153, 0.8868], ["Sr", 0.0169, 0.5259, 0.823], ["O", 0.9493, 0.8455, 0.7158], ["O", 0.297, 0.0708, 0.6872], ["Sr", 0.212, 0.4975, 0.7278], ["Sr", 0.2614, 0.0119, 0.4673], ["Hf", 0.1749, 0.1958, 0.7024], ["O", 0.1177, 0.8521, 0.6318], ["O", 0.1902, 0.9074, 0.8149], ["O", 0.8656, 0.8472, 0.9867], ["Hf", 0.9572, 0.99, 0.7545], ["O", 0.6238, 0.1106, 0.4175], ["Sr", 0.1656, 0.1747, 0.8132], ["Sr", 0.5468, 0.6386, 0.7577], ["O", 0.4884, 0.0298, 0.7737], ["Sr", 0.1374, 0.3626, 0.5323], ["Sr", 0.5014, 0.2559, 0.8829], ["O", 0.2773, 0.7894, 0.4534], ["O", 0.6189, 0.8067, 0.8559], ["O", 0.2493, 0.0546, 0.9613], ["O", 0.6957, 0.5864, 0.5485], ["Hf", 0.556, 0.6922, 0.6611], ["O", 0.9348, 0.1407, 0.792], ["Sr", 0.4689, 0.247, 0.7686], ["O", 0.471, 0.0366, 0.8675], ["O", 0.8306, 0.0749, 0.7234], ["O", 0.3831, 0.3808, 0.4252], ["O", 0.4758, 0.5094, 0.5639], ["Hf", 0.3648, 0.482, 0.8393], ["Hf", 0.7937, 0.1644, 0.8281], ["O", 0.5262, 0.5155, 0.819], ["O", 0.2013, 0.2329, 0.4548], ["Sr", 0.3299, 0.8818, 0.6498], ["O", 0.165, 0.9182, 0.8994], ["Hf", 0.8608, 0.2426, 0.558], ["O", 0.9995, 0.2122, 0.6848], ["Sr", 0.6826, 0.9901, 0.5995], ["O", 0.8049, 0.6168, 0.8402], ["Hf", 0.5491, 0.6735, 0.5729], ["O", 0.1515, 0.5053, 0.5836], ["O", 0.0793, 0.2628, 0.9583], ["Sr", 0.306, 0.9211, 0.7461], ["O", 0.8717, 0.885, 0.4215], ["O", 0.2136, 0.7406, 0.7064], ["O", 0.4723, 0.9532, 0.4438], ["O", 0.9296, 0.3345, 0.5139], ["O", 0.1002, 0.7138, 0.8573], ["Sr", 0.8539, 0.6366, 0.7333], ["O", 0.3594, 0.6675, 0.8715], ["O", 0.5072, 0.736, 0.9549], ["O", 0.56, 0.5334, 0.4447], ["O", 0.5525, 0.3407, 0.6252], ["Hf", 0.706, 0.4448, 0.8238], ["O", 0.6776, 0.6092, 0.6961], ["O", 0.8206, 0.3909, 0.5936], ["O", 0.7528, 0.2803, 0.4494], ["Hf", 0.3975, 0.9517, 0.5523], ["O", 0.3495, 0.3159, 0.8234], ["Sr", 0.8366, 0.3515, 0.91], ["O", 0.4179, 0.8051, 0.8005], ["Sr", 0.0242, 0.3877, 0.6325], ["O", 0.6527, 0.2613, 0.8113], ["Hf", 0.1803, 0.3789, 0.9187], ["O", 0.7068, 0.7782, 0.7727], ["Sr", 0.4981, 0.7413, 0.4644], ["Sr", 0.4668, 0.1691, 0.6558], ["Hf", 0.05, 0.8898, 0.852], ["Hf", 0.0636, 0.7665, 0.6789], ["O", 0.9355, 0.8735, 0.8027], ["Hf", 0.6135, 0.43, 0.6757], ["Sr", 0.6453, 0.9549, 0.7274], ["O", 0.1889, 0.2164, 0.8898], ["O", 0.4537, 0.0058, 0.6035], ["Sr", 0.9307, 0.6507, 0.9118], ["O", 0.9597, 0.0532, 0.9476], ["O", 0.65, 0.4201, 0.8811], ["O", 0.7136, 0.9966, 0.8193], ["O", 0.876, 0.8465, 0.8811], ["O", 0.4967, 0.8204, 0.6972], ["O", 0.2185, 0.341, 0.669], ["O", 0.3388, 0.4278, 0.8947], ["Sr", 0.9728, 0.2445, 0.4533], ["O", 0.0386, 0.2255, 0.5744], ["O", 0.6346, 0.5542, 0.6238], ["Sr", 0.0332, 0.0046, 0.5864], ["O", 0.0466, 0.4568, 0.8931], ["O", 0.4579, 0.5482, 0.6825], ["O", 0.2017, 0.5161, 0.9597], ["O", 0.9506, 0.4621, 0.4428], ["O", 0.4945, 0.8039, 0.535], ["O", 0.1179, 0.0477, 0.744], ["Sr", 0.2503, 0.7267, 0.9329], ["Sr", 0.8387, 0.6462, 0.6017], ["O", 0.9911, 0.0585, 0.8706], ["O", 0.7743, 0.335, 0.6821], ["Sr", 0.5854, 0.6255, 0.8989], ["O", 0.661, 0.073, 0.6654], ["O", 0.8524, 0.1228, 0.6147], ["O", 0.9456, 0.8043, 0.5595], ["O", 0.054, 0.7285, 0.9626], ["O", 0.5165, 0.2004, 0.955], ["O", 0.6774, 0.3005, 0.5378], ["O", 0.363, 0.3583, 0.9845], ["O", 0.7286, 0.4827, 0.7676], ["O", 0.0132, 0.4974, 0.7542], ["O", 0.2544, 0.5778, 0.8023], ["Sr", 0.6189, 0.1505, 0.4924], ["Hf", 0.2722, 0.7406, 0.8282], ["O", 0.8832, 0.3665, 0.9836], ["Sr", 0.1422, 0.7214, 0.5698], ["O", 0.5252, 0.3138, 0.7068], ["Sr", 0.8674, 0.882, 0.4994], ["O", 0.7269, 0.7375, 0.4581], ["O", 0.9843, 0.6191, 0.6618], ["Hf", 0.8176, 0.1646, 0.6703], ["O", 0.4233, 0.0774, 0.5158], ["O", 0.4185, 0.7018, 0.6162], ["O", 0.7087, 0.988, 0.9511]]}, "definitions": "The barrier for holes is the channel's valence edge less the insulator's, and that for electrons is the insulator's conduction edge less the channel's. By our own rule, the glass's valence edge passes over one filled level for every 20 anions, which in oxides usually puts it 0.2 to 0.7 eV under the highest, and with nitrogen can put it further. Its conduction edge passes over up to as many empty levels that are spread over fewer than ten atoms.", "run_times": ["r²SCAN and HSE06 on the channel's crystal in our DFT code (8 atoms): 40 s on 16 vCPUs (AMD EPYC).", "melt, quench and vibrations of the glass with PET-MAD, 6 runs (101 atoms): 1,459 to 1,551 s each on 4 vCPUs (AMD EPYC).", "r²SCAN relaxation of the glass in our DFT code, 6 runs (101 atoms): 190 to 636 s each on 16 vCPUs (AMD EPYC, Intel Xeon).", "levels of the glass in our DFT code, once with HSE06 and twice with dielectric-dependent PBE0, 6 runs (101 atoms): 449 to 887 s each on 16 vCPUs (AMD EPYC, Intel Xeon).", "melt and quench of the insulator on the channel with PET-MAD, 10 runs (224 atoms): 531 to 1,020 s each on 16 vCPUs (AMD EPYC, Intel Xeon).", "r²SCAN relaxation of the stack in our DFT code, 10 runs (224 atoms): 263 to 1,300 s each on 16 vCPUs (AMD EPYC, Intel Xeon)."]}